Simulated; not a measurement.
{"formula": "Ba2AlF7", "space_group": "C2/c", "property": "electric field gradients and quadrupole couplings", "method": {"name": "r²SCAN", "program": "dft", "known_error": "In our tests on 74 crystals, 83 quadrupole couplings of various elements lay typically 10% from the measured ones, and within 25% four times in five, though small ones can be far off."}, "notes": ["The gradients are for atoms at rest. Vzz is the tensor's principal value of largest size. A coupling is the size of eQVzz/h, for the isotope's tabulated quadrupole moment Q (Stone, IAEA, INDC(NDS)-0833, 2021). A site's number counts its element's sites in the structure's order.", "The remaining notes are on the crystal's structure and ground state.", "The gap of a halide in r²SCAN is typically 25 to 35% too narrow, by our tests."], "caution": "Some of these results are doubtful; see the notes after them.", "structure": {"cell": {"a": 12.154, "b": 8.243, "c": 8.704, "beta": 132.98}, "sites": [["Ba", "8f", 0.1564, 0.1582, 0.218], ["Al", "4e", 0, 0.5865, 0.25], ["F", "4e", 0, 0.375, 0.25], ["F", "8f", 0.0951, 0.2929, 0.7113], ["F", "8f", 0.138, 0.0854, 0.4995], ["F", "8f", 0.1529, 0.4209, 0.028]], "relaxed_in": "r²SCAN", "starting_structure": "a calculated one from the Alexandria database"}, "values": {"sites": {"Ba": {"Vzz_1e21_V_per_m2": 8.93, "asymmetry": 0.63, "isotope": "137Ba", "quadrupole_coupling_size_MHz": 50.9, "highest_NQR_line_MHz": 27.1}, "Al": {"Vzz_1e21_V_per_m2": 0.9, "asymmetry": 0.45, "Vzz_axis": "at 38° to its shortest bond (to F)", "isotope": "27Al", "quadrupole_coupling_size_MHz": 3.18, "highest_NQR_line_MHz": 0.919}, "F1": {"Vzz_1e21_V_per_m2": -5.78, "asymmetry": 0.99}, "F2": {"Vzz_1e21_V_per_m2": 5.42, "asymmetry": 0.81}, "F3": {"Vzz_1e21_V_per_m2": 1.96, "asymmetry": 0.72}, "F4": {"Vzz_1e21_V_per_m2": 5.95, "asymmetry": 0.23}}}, "ground_state": {"method": "r²SCAN", "program": "dft", "energy_above_hull_meV_per_atom": 78, "magnetic_order": "none"}, "notes_on_the_results": {"notes": ["By Löwdin's projections, Al's p orbital along the axis of Vzz holds 0.34 electrons, and the two across it 0.37 each on average. These counts move charge from anions to cations, so they compare only between sites with like neighbours, and to about 0.03 electron. In our tests an imbalance of under 0.2 electron followed the gradient poorly.", "Where the asymmetry is near 1, Vzz's sign and axis say little."]}, "run_times": {"this_property": ["r²SCAN single point with electric field gradients (20 atoms, 5×5×5 k-mesh): 7 s on 16 vCPUs (AMD EPYC).", "r²SCAN single point (20 atoms, 5×5×5 k-mesh): 11 s on 16 vCPUs (AMD EPYC).", "Together these used 4.8 vCPU-minutes."]}}